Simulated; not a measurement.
{"formula": "NaPaPuS4", "space_group": "Imma", "property": "relaxed structure and formation energy", "method": {"name": "r²SCAN+rVV10", "program": "dft", "known_error": "On compounds of Pa to Cm in our tests, with or without rVV10, it missed over 50 measured formation enthalpies by 0.07 to 0.08 eV per atom and 147 volumes by 2.2% on average."}, "notes": ["A learned potential took the relaxation's first steps, and DFT finished it. No distortion of lower symmetry was looked for, except any that an order of spins or orbitals brings, so the crystal may be unstable against one.", "The values with spin–orbit coupling rest on a further run, with no atom moved and the spins started along c. All the others leave it out. With Pa to Cm we haven't tested the coupling's effect on the formation energy against measurement, and it can differ much between functionals and between programs.", "The hull is built from a list of measured and predicted phases of these elements, in the same method. Most of those were relaxed by a learned potential and then loosely by DFT, which in a few left the potential's cell as it was.", "In our tests the cohesive energies of Th to Cm missed by up to 1 eV per atom.", "The density takes Pu's mass number as 244.", "A label such as S1 counts that element's sites, in the structure's order.", "Our list of phases has no other structure of this formula, so none was compared.", "Few compounds of Pa have been made, so a missing competing phase is likelier than usual.", "A partly filled 5f shell has several states in r²SCAN, and a calculation can end in one that is up to 0.1 eV per atom above the lowest, with another gap and another ranking of the magnetic orders.", "The moments on protactinium and plutonium are the spins alone, without the orbital moment, which opposes the spin and is usually as large or larger. The real moments on protactinium and plutonium, and their order, may be quite different, or they may vanish. With five 5f electrons plutonium's real moment is about 1 μB at most, and with six it is zero, so a larger spin here doesn't mean a larger real moment.", "Protactinium and plutonium have no stable isotopes, so this crystal is radioactive.", "r²SCAN+rVV10 can choose the wrong magnetic order, or give one to a crystal that really has none."], "caution": "Some of these results are doubtful; see the notes after them.", "structure": {"cell": {"a": 8.234, "b": 8.241, "c": 11.61}, "sites": [["Na", "4e", 0, 0.25, 0.63], ["Pa", "4a", 0, 0, 0], ["Pu", "4c", 0.25, 0.25, 0.25], ["S", "8h", 0, 0.0229, 0.2334], ["S", "8i", 0.2223, 0.25, 0.0078]], "relaxed_in": "r²SCAN+rVV10", "before_relaxation": {"source": "a calculated one from the Alexandria database", "space_group": "Imma", "cell": {"a": 8.199, "b": 8.207, "c": 11.634}, "sites": [["Na", "4e", 0, 0.25, 0.6306], ["Pa", "4a", 0, 0, 0], ["Pu", "4c", 0.25, 0.25, 0.25], ["S", "8h", 0, 0.0217, 0.2293], ["S", "8i", 0.2196, 0.25, 0.0089]]}}, "values": {"formation_energy_eV_per_atom": -1.855, "energy_above_hull_meV_per_atom": 97, "cohesive_energy_eV_per_atom": 5.28, "band_gap_eV": 0.1, "gap_is_direct": false, "least_direct_gap_eV": 0.13, "density_g_per_cm3": 5.28, "volume_Å3_per_atom": 28.14, "magnetic_order": "ferromagnetic", "kind_of_order_is_decided_in_this_method": false, "net_moment_μB_per_formula_unit": 6.0, "formation_energy_with_spin_orbit_eV_per_atom": -1.841, "band_gap_with_spin_orbit_eV": 0.09, "dimensions_of_bonding": 3, "is_polar": false, "nearest_neighbours_Å": {"Pa–S": 2.72, "Na–S": 2.75, "Pu–S": 2.79}, "neighbours": {"Na": "4 S (2 at 2.75 and 2 at 2.79 Å) [NaS₄ tetrahedron]", "Pa": "6 S (2 at 2.72 and 4 at 2.76 Å) [PaS₆ octahedron, angles 83 to 97°]", "Pu": "6 S (4 at 2.79 and 2 at 2.82 Å) [PuS₆ octahedron, angles 83 to 97°]", "S1": "1 Pa at 2.72 Å, 1 Na at 2.75 Å and 2 Pu at 2.79 Å", "S2": "2 Pa at 2.76 Å, 1 Na at 2.79 Å and 1 Pu at 2.82 Å"}, "lowest_mixture_of_other_formulas": [{"formula": "PaPu2S5", "space_group": "Pnma", "share_of_atoms": 0.571, "formation_energy_eV_per_atom": -2.109, "structure_is_by_analogy": true}, {"formula": "Na2PaS3", "space_group": "C2/m", "share_of_atoms": 0.429, "formation_energy_eV_per_atom": -1.742, "structure_is_by_analogy": true}], "energy_above_that_mixture_meV_per_atom": 97}, "notes_on_the_results": {"notes": ["Through its 4 S, Na shares corners with 6 Pa and 6 Pu. Through its 6 S, Pa shares edges with 2 Pa and 4 Pu, and corners with 6 Na. Through its 6 S, Pu shares edges with 4 Pa and 2 Pu, and corners with 6 Na.", "The formation energy is relative to bcc Na, tetragonal Pa, distorted δ-Pu (not its usual form, antiferromagnetic in r²SCAN+rVV10, unlike the real metal) and orthorhombic S₈.", "The magnetic order is undecided, since the lowest states are too close to rank with confidence.", "The band gap is indirect, from Γ to the zone-boundary point k = (0, 0, 1). Both edges of the gap belong to the majority spin. The least direct gap within one spin lies at a point near k = (0, 0, 0.5). r²SCAN puts the filled 5f levels of protactinium and plutonium too high and the empty ones too low, so the real gap may be much wider than r²SCAN's. Here k is in the reciprocal axes of the conventional cell.", "Spin–orbit coupling changes the gap by at most a third, and on average narrows the direct gaps by under a third of the least one, so the bands are taken not to be inverted by it."]}, "run_times": {"relaxation_and_ground_state": ["The learned potential PET-OMat, first guess at the structure, which DFT may not use (14 atoms): 12 s on 4 vCPUs (Intel Xeon).", "r²SCAN+rVV10 single point (14 atoms, 3×3×3 k-mesh, spin-polarised): 3.7 min on 4 vCPUs (Intel Xeon).", "r²SCAN+rVV10 single point, 17 runs (spin-polarised): from 46 s (14 atoms, 192 k-points, light settings) to 20 min (56 atoms, 48 k-points, light settings) on 16 vCPUs (Intel Xeon), summing to 65 min.", "r²SCAN+rVV10 single point, 2 runs (spin-polarised): 69 min (56 atoms, 96 k-points) and 71 min (28 atoms, 192 k-points) on 32 vCPUs (Intel Xeon).", "r²SCAN+rVV10 relaxation, 2 runs (spin-polarised): 5.0 min (14 atoms, 5×5×5 k-mesh, 6 steps) and 66 min (28 atoms, 192 k-points, 4 steps) on 16 vCPUs (Intel Xeon).", "r²SCAN+rVV10 single point, with its SCF unconverged (28 atoms, 192 k-points, spin-polarised): 39 min on 16 vCPUs (Intel Xeon).", "r²SCAN+rVV10 single point with band energies, 3 runs (14 atoms, spin-polarised): from 44 s (4×4×4 k-mesh, bands at 13 k-points) to 4.1 min (384 k-points, bands at 95 k-points) on 16 vCPUs, summing to 8.3 min.", "r²SCAN+rVV10+SOC single point with band energies, 2 runs (14 atoms, 4×4×4 k-mesh): 6.9 min (with a search for the band edges over many further k-points) and 21 min (bands at 13 k-points) on 16 vCPUs.", "Together these used 131 vCPU-hours."]}}